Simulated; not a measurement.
{"formula": "LiEuP4O12", "space_group": "C2/c", "property": "lattice thermal conductivity", "of": {"temperature_K": 600}, "method": {"name": "the phonons' Boltzmann equation with three-phonon, four-phonon and isotope scattering but none by spins, and wave-like tunnelling between branches, on forces from r²SCAN", "program": "The DFT code, phono3py 4.13 and FourPhonon 1.3, with our own scripts for the force constants", "known_error": "In our test of r²SCAN near 300 K on 7 crystals with such strongly damped phonons, it was typically a factor of 1.4 from the measured value, and mostly too low. None of those was a metal or a magnet, or held hydrogen."}, "notes": ["The crystal is taken as perfectly ordered, and any mixing of its elements on one kind of site, as in a solid solution, would usually lower the conductivity, and greatly if their masses differ widely.", "The conductivity is a mean over directions, for the perfect lattice as it is at 0 K, whether or not that survives to this temperature.", "The force constants were fitted to the forces in 70 randomly displaced supercells, with Born charges found by perturbation theory with PBEsol+U, on the crystal as relaxed in that, with a U of 8.8 eV on Eu.", "The forces are those of the ferromagnetic state that was calculated, at 0 K. Heat that the spins carry is left out, and so is their scattering of phonons. That scattering would lower the lattice's part, above all where the spins are disordered. In our test at 300 K, MnF₂, MnO and MnTe, and NiO and Fe₂O₃ with a U, came out at 0.7 to 1.4 times their measured conductivities, but Cr₂O₃ at 3.4 times.", "The strongest bonds set the cubic forces' share, which says little of a loosely held atom.", "The carriers' medians are weighted by the heat that each mode carries, and that of the free path needn't be the product of the other two. These medians follow whichever modes still carry the heat, so more scattering can raise them.", "Branches are counted from the lowest at each wavevector.", "The phonons' mesh has 150 wavevectors, and a listed mode's share of the heat is that of all its equivalent wavevectors together. The modes nearest Γ also stand for the longer waves that the mesh misses, so their shares, and those of the lowest frequencies, depend on the mesh. The four-phonon rates are sampled at random, so the lifetime and share of a mode that is scattered mostly that way can be far off.", "Tunnelling between branches is in the conductivity, and is left out of the shares of the heat and of the medians.", "An element's sites are numbered in the order in which the structure lists them.", "The heat capacity and the diffusivity too are the vibrations' alone.", "Wavevectors q are in the reciprocal axes of the conventional cell.", "The remaining notes are on the crystal's structure and ground state.", "r²SCAN puts Eu's filled 4f levels too high, which narrows the gap of a compound of divalent Eu or closes it, and its volume can be 5% too small. It also binds trivalent Eu too weakly, by about 0.6 eV for each Eu atom beyond its usual error, in our test against measurement.", "Beside the open 4f shell of trivalent Ce, Eu or Yb, the gap in r²SCAN usually opens at the 4f levels, and was 4 to 8 times too narrow in our tests on five oxides.", "r²SCAN can choose the wrong magnetic order, or give one to a crystal that really has none."], "caution": "Some of these results are doubtful; see the notes after them.", "structure": {"cell": {"a": 16.35, "b": 7.051, "c": 9.704, "beta": 126.11}, "sites": [["Li", "4e", 0, 0.2027, 0.25], ["Eu", "4e", 0, 0.6989, 0.25], ["P", "8f", 0.1376, 0.0586, 0.1614], ["P", "8f", 0.1478, 0.3414, 0.5958], ["O", "8f", 0.0646, 0.0067, 0.2009], ["O", "8f", 0.0732, 0.4046, 0.4159], ["O", "8f", 0.1138, 0.2226, 0.047], ["O", "8f", 0.1284, 0.3812, 0.7249], ["O", "8f", 0.1591, 0.1173, 0.5842], ["O", "8f", 0.2439, 0.0862, 0.3432]], "relaxed_in": "r²SCAN", "starting_structure": "a calculated one from the Materials Project"}, "values": {"conductivity_W_per_m_K": 1.6, "conductivity_by_axis_W_per_m_K": {"a": 1.7, "b": 1.6, "c": 1.4}, "principal_conductivities_W_per_m_K": [1.4, 1.6, 1.9], "isotopically_pure_conductivity_W_per_m_K": 1.6, "conductivity_in_100_nm_grains_W_per_m_K": 1.5, "conductivity_by_axis_within_one_100_nm_grain_W_per_m_K": {"a": 1.5, "b": 1.5, "c": 1.2}, "frequency_below_which_heat_is_carried_in_100_nm_grains_cm-1": {"50%": 59, "90%": 566}, "percent_of_heat_by_the_lowest_three_branches_in_100_nm_grains": 64, "lattice_thermal_diffusivity_mm2_per_s": 0.58, "isochoric_heat_capacity_MJ_per_m3_K": 2.8, "heat_carriers": {"median_free_path_nm": 12, "median_speed_km_per_s": 2.8, "median_lifetime_ps": 3.7, "percent_of_heat_capacity_that_carries_half_the_heat": 0.52}, "frequency_below_which_heat_is_carried_cm-1": {"50%": 52, "90%": 511}, "percent_of_heat_by_frequency_cm-1": {"0 to 100": 78, "100 to 200": 7, "200 to 300": 1, "300 to 400": 2, "400 to 500": 2, "500 to 600": 2, "600 to 700": 0, "700 to 800": 1, "800 to 900": 0, "900 to 1000": 2, "over 1000": 5}, "percent_of_heat_by_branch": {"1": 22, "2": 25, "3": 22, "4": 4, "5": 2, "6": 1, "7 to 108": 23}, "modes_that_carry_the_most_heat": [{"branch": 3, "at": "q = (1/3, 0, 0)", "equivalent_wavevectors": 2, "frequency_cm-1": 51, "speed_km_per_s": 5.6, "lifetime_ps": 7.6, "percent_of_heat": 4.6}, {"branch": 3, "at": "q = (1/3, 0, −1/5)", "equivalent_wavevectors": 2, "frequency_cm-1": 40, "speed_km_per_s": 5.1, "lifetime_ps": 8.0, "percent_of_heat": 3.7}, {"branch": 1, "at": "q = (0, 0, 1/5)", "equivalent_wavevectors": 2, "frequency_cm-1": 24, "speed_km_per_s": 2.8, "lifetime_ps": 25, "percent_of_heat": 3.6}, {"branch": 2, "at": "q = (1/3, 0, −1/5)", "equivalent_wavevectors": 2, "frequency_cm-1": 22, "speed_km_per_s": 2.9, "lifetime_ps": 23, "percent_of_heat": 3.3}, {"branch": 2, "at": "q = (1/3, 1/5, −1/5)", "equivalent_wavevectors": 4, "frequency_cm-1": 43, "speed_km_per_s": 3.9, "lifetime_ps": 5.1, "percent_of_heat": 2.9}, {"branch": 3, "at": "q = (0, 1/5, 0)", "equivalent_wavevectors": 2, "frequency_cm-1": 55, "speed_km_per_s": 5.3, "lifetime_ps": 3.9, "percent_of_heat": 2.8}, {"branch": 3, "at": "q = (0, 0, 1/5)", "equivalent_wavevectors": 2, "frequency_cm-1": 45, "speed_km_per_s": 5.2, "lifetime_ps": 5.3, "percent_of_heat": 2.7}, {"branch": 3, "at": "q = (1/3, 1/5, −1/5)", "equivalent_wavevectors": 4, "frequency_cm-1": 60, "speed_km_per_s": 4.7, "lifetime_ps": 2.7, "percent_of_heat": 2.3}], "heat_capacity_weighted_anharmonic_linewidth_percent_of_frequency": 4.1, "that_linewidth_without_four_phonon_scattering_percent": 2.6, "cubic_forces_at_classical_thermal_displacements_percent_of_harmonic": 18, "four_phonon_percent_of_heat_carrying_phonons_scattering": 24, "tunnelling_percent_of_conductivity": 34}, "ground_state": {"method": "r²SCAN", "program": "dft", "energy_above_hull_meV_per_atom": 0, "magnetic_order": "ferromagnetic", "kind_of_order_is_decided_in_this_method": false}, "notes_on_the_results": {"notes": ["The direction of the lowest principal value lies 3° from c.", "The conductivity would be 27% higher without four-phonon scattering, and unchanged in the relaxation-time approximation.", "Our own correction for the longest sound waves, which phono3py's mesh samples poorly, gives 12% of the conductivity.", "The grains' walls are taken to scatter every phonon. The conductivity in grains includes 0.55 W/(m K) of tunnelling, which was calculated again with the walls' scattering added to the modes' widths. The values by axis within one grain include tunnelling.", "Tunnelling isn't calculated again for the mean values without four-phonon scattering and with one isotope of each element, but is held at 0.55 W/(m K).", "By the fitted force constants, the lowest optical mode at Γ is 67 cm⁻¹, with 59% of its kinetic energy on Eu, 27% on O and 13% on P; and the lowest mode of the waves that double the cell, at q = (1, 0, 1/2), is 51 cm⁻¹, moving the atoms mostly along b, with 40% of its kinetic energy on O (10% on O6), 33% on Eu and 25% on P (14% on P2 and 12% on P1). A mode can be low because its atoms are heavy, so these shares needn't show which atom is held most loosely.", "At 600 K its phonons are strongly damped. Heat then also shifts their frequencies, which is left out, and can change the value by a third or more.", "A separate calculation of its harmonic spectrum, by frozen waves, found no imaginary mode at its own wavevectors.", "The remaining notes are on the crystal's structure and ground state.", "Its Eu has a moment of about 6 μB, which marks it as trivalent, or nearly so. The real trivalent ion has no moment in its ground state, since its orbital moment, which is left out here, cancels its spin. r²SCAN also puts its one empty majority-spin 4f level at or just above the Fermi level, which closes any real gap or makes it far too narrow.", "The magnetic order is undecided, since the lowest states are too close to rank with confidence."]}, "run_times": {"this_property": ["Drawing of randomly displaced supercells: 5 s on 4 vCPUs (AMD EPYC).", "r²SCAN single point, 74 runs (spin-polarised): from 27 s (108 atoms, 4 k-points) to 5.7 min (180 atoms, 9 k-points) on 16 vCPUs (AMD EPYC), summing to 2.3 h.", "PBEsol+U single point, 2 runs (36 atoms, 24 k-points, spin-polarised): 22 to 29 s each on 4 vCPUs (AMD EPYC).", "PBEsol+U single point (36 atoms, 96 k-points, spin-polarised): 25 s on 16 vCPUs (AMD EPYC).", "PBEsol+U search for the lowest filling of the orbitals (36 atoms, 8 k-points, spin-polarised, light settings): 2.0 min on 4 vCPUs (AMD EPYC).", "PBEsol+U relaxation (36 atoms, 24 k-points, spin-polarised, 9 steps): 30 s on 16 vCPUs (AMD EPYC).", "PBEsol+U single point with band energies, 2 runs (36 atoms, 96 k-points, spin-polarised): 27 s (bands at 37 k-points) and 38 s (bands at 78 k-points) on 16 vCPUs (AMD EPYC).", "PBEsol+U DFPT permittivity and Born charges with their ground state (36 atoms, 24 k-points, spin-polarised): 7.5 min on 16 vCPUs (AMD EPYC).", "phono3py and FourPhonon, phonon Boltzmann transport with three-phonon scattering and randomly sampled four-phonon processes, after a fit of force constants to given forces (36 atoms, 150 three-phonon q-points): 19 min on 16 vCPUs (AMD EPYC).", "Together these used 45 vCPU-hours."]}}